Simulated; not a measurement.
{"formula": "Zr3GeN", "space_group": "Cmcm", "property": "surface energy and work function", "of": {"face": "(1 0 0)", "termination": "Zr3GeN, with Zr3GeN at 1.75 Å beneath it as cut"}, "method": {"name": "r²SCAN on a slab", "program": "dft", "known_error": "In our r²SCAN tests, work functions were 0.2 eV too low on average and up to 0.7 (37 faces of 16 crystals), and five elements' mean surface energies within 21% of measurement; compounds' are untested."}, "notes": ["The surface stress is rough: in our test on one face of a metal, it went from 0.8 to 1.9 N/m with the mesh and the thickness.", "The cut breaks 33.2 Zr–Zr (3.22 to 3.50 Å), 12.4 Zr–Ge (2.74 to 2.81 Å) and 8.3 Zr–N (2.31 Å) bonds per nm², for the two new faces together.", "The slab is bare and stoichiometric. A learned potential (PET-OMat) chose its cut and starting positions, from which r²SCAN relaxed it. A reconstruction may have been missed, and no other thickness was tried."], "values": {"surface_energy_J_per_m2": 2.23, "work_function_eV": 3.23, "tensile_surface_stress_averaged_over_directions_N_per_m": 1.2, "outer_atoms_move_out_from_slab_middle_A": {"Zr": {"least": -0.15, "greatest": -0.02}, "Ge": 0.14, "N": -0.3}}, "structure": {"cell": {"a": 3.501, "b": 11.17, "c": 8.637}, "sites": [["Zr", "4c", 0, 0.0583, 0.25], ["Zr", "8f", 0, 0.3706, 0.052], ["Ge", "4c", 0, 0.7475, 0.25], ["N", "4a", 0, 0, 0]], "relaxed_in": "r²SCAN", "starting_structure": "a calculated one from the Alexandria database", "slab": {"atoms": 60, "thickness_A": 10.5, "surface_cell": {"a": 8.64, "b": 11.17, "gamma": 90.0}}}, "ground_state": {"method": "r²SCAN", "program": "dft", "energy_above_hull_meV_per_atom": 0, "magnetic_order": "none"}, "run_times": {"this_property": ["The learned potential PET-OMat, first guess at the structure, which DFT may not use (10 atoms): 10 s on 4 vCPUs (AMD EPYC).", "The learned potential PET-OMat, screening and relaxations of candidate slabs, 3 runs (at most 112 atoms): from 21 s (1 face) to 2.6 min (13 faces) on 16 vCPUs, summing to 3.4 min.", "r²SCAN relaxation in a fixed cell (50 atoms, 25 k-points, cell with vacuum, 6 steps): 50 s on 16 vCPUs (AMD EPYC).", "r²SCAN single point, 3 runs: from 80 s (10 atoms, 1,456 k-points) to 6.0 min (50 atoms, 56 k-points, cell with vacuum) on 4 vCPUs (Intel Xeon), summing to 9.0 min.", "r²SCAN relaxation in a fixed cell, 2 runs (cell with vacuum, 6 steps): 59 s (20 atoms, 121 k-points) and 60 s (60 atoms, 20 k-points) on 16 vCPUs (AMD EPYC).", "r²SCAN single point, 3 runs: from 45 s (60 atoms, 35 k-points, cell with vacuum) to 55 s (20 atoms, 256 k-points, cell with vacuum) on 16 vCPUs (AMD EPYC), summing to 2.5 min.", "Together these used 2.9 vCPU-hours.", "These runs were for 3 cuts of its faces together."]}}